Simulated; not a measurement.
{"step": "MoOBr3* → MoBr3* + O*", "face": "Mo(111)", "about": "Part of a network of reactions for the thermal atomic layer deposition of Mo on itself. The slab was cut from the crystal at rev-vdW-DF2's lattice (a = 3.149 Å), and is 9.7 Å thick, with its lowest 50% of atoms held. In rev-vdW-DF2 its surface energy is 8% above that of the lowest face that was tried, (110). In rev-vdW-DF2's tests of this slab with Cl, CO and an adatom, a finer k-mesh than the energies' moved an energy of adsorption by up to 0.03 eV (1.5%), a wider cell (where the site was the same) by 0.010 eV (0.6%), and more held layers by 0.06 eV (3.7%), where the percentages are of those energies' mean size.", "method": "Plane-wave PAW DFT in our DFT code. rev-vdW-DF2 made the structures and vibrations, from starts that learned potentials proposed, and r²SCAN+rVV10, optB88-vdW and RPBE are single points on those structures. optB88-vdW is close kin to rev-vdW-DF2, so their agreement shows little, and RPBE has no dispersion, so it binds large fragments too weakly. A star marks what is adsorbed. Each fragment is alone in its cell on a clean face, where a film that grows is crowded and rough. Energies are electronic, with no zero-point energy unless they say so. The slab is Mo84, with its lowest 42 atoms held, in a cell of 1.20 nm² by 25 Å, with a dipole correction. Its k-mesh is 2×2 shifted for structures and 3×3 shifted for energies, which are extrapolated from a Gaussian smearing of 0.2 eV. Each energy had a search for lower electronic states. rev-vdW-DF2's also tested for a magnet, and the other methods have spin only where it found one. Wavenumbers are with the slab held still, so by the reduced mass the stretch of a bond to one of its atoms is too low, by up to about half where that atom is much the lighter. Reactants and products are each at their lowest found, and apart, from runs that aren't among those timed here. Atoms count as bonded within 1.22 times the sum of their covalent radii plus 0.1 Å, and hollows of different stacking aren't told apart.", "search": "The learned potential PET-MAD began 36 scans and 80 guesses with the bonds half made, and refined the lowest. Another learned potential climbed from 32 copies of the lowest tops. DFT tried 1 of the lowest paths, and a lower one may exist. Moves between sites and conformers are taken to be faster than the step. One calculator jumped between all these structures, which is the likely cause of any warning on its trajectory's energy.", "known_errors": ["Against 15 barriers of small molecules on Ru, Rh, Ir and NiAl, derived from measurements (three are those of functionals that match molecular beams, one of them RPBE), the mean absolute error was 0.41 eV (46% of the mean size) in rev-vdW-DF2, 0.50 (55%) in r²SCAN+rVV10, 0.35 (39%) in optB88-vdW and 0.16 (18%) in RPBE. On average rev-vdW-DF2 put the 7 from the gas 0.56 eV (77%) too low, the 5 splittings on the surface 0.29 eV (31%) too low and the 3 recombinations 0.28 eV (22%) too high. In rev-vdW-DF2, 29 differences between them of over 0.2 eV (0.87 on average) were 58% off, and 86% had the right sign. So rev-vdW-DF2 missed our pass mark (0.2 eV and 25%, with differences under 50% off and 85% right in sign). RPBE met it. Trends between faces are barely tested. No measured case had a halogen, a precursor or a large ligand, or was on Mo or a silicide.", "In all 26 whole reactions that were checked against tabulated enthalpies (of metal halides, carbonyls and RuO₄), all four methods put the way from the gaseous precursor to the film too far uphill, by a mean 1.6 to 1.9 eV a molecule (47% to 57% of the mean size). Their spread doesn't show this error, and how it's shared among the steps is unknown.", "A random 162 steps were searched again on PET-MAD alone, about three times as hard and from another seed. In rev-vdW-DF2 its top was over 0.1 eV lower (about 14% of a typical barrier) in 24, and that much higher in 11. Only 10 of the lower ones were converged saddles that lead to the products, and those were at most 0.5 eV lower.", "As a test of the program alone, VASP made r²SCAN+rVV10 single points on the same structures for 1099 steps of smaller fragments without spin. Its barriers differed from our DFT code's by a mean 0.004 eV (0.6% of their mean size), and by at most 0.03."], "outcome": "On the lowest proposed path DFT couldn't converge this step's saddle, so the barrier is only an estimate, which may be too high or too low. The top is no stationary point: DFT relaxed it with its reacting coordinates held where PET-MAD's path was highest, and with springs on any other bond within the adsorbate that was about to part. ", "reaction_energy_eV": {"rev-vdW-DF2": -1.67, "r²SCAN+rVV10": -1.81, "optB88-vdW": -1.51, "RPBE": -1.37, "range": "0.44 eV, 28% of their mean size (0.30 eV without RPBE)", "signs": "agree"}, "in_rev-vdW-DF2": {"apart": {"MoOBr3*": "Mo to 4 Mo; Br to 2 Mo; Br to 1 Mo (×2); O to 2 Mo", "MoBr3*": "Mo to 7 Mo; Br to 2 Mo (×3)", "O*": "O to 4 Mo"}, "at_the_top": {"bonds_to_the_slab_Å": {"Mo1–Mo(s)": [2.47, 2.57, 2.69, 2.94], "Br2–Mo(s)": [2.6], "Br3–Mo(s)": [2.67, 2.79], "Br4–Mo(s)": [2.67, 2.71], "O5–Mo(s)": [2.04, 2.07]}, "own_bonds_Å": {"Mo1–Br2": 2.73, "Mo1–Br3": 2.85, "Mo1–Br4": 2.93, "Mo1–O5": 2.19}, "bader_charge_e": -1.97, "bader_charges_e": {"Mo1": 0.67, "Br2": -0.5, "Br3": -0.55, "Br4": -0.53, "O5": -1.06}, "work_function_eV": {"clean": 4.27, "with_it": 4.49}, "d_band_centre_of_the_bonded_atoms_when_clean_eV": -0.16, "largest_move_of_a_slab_atom_Å": 0.26, "wavenumbers_cm-1": "37 43 60 62 75 100 107 123 142 147 175 180 217 308 471", "structure_Å": "Mo1 0.00 0.00 1.26; Br2 -0.47 2.32 2.61; Br3 1.22 -2.46 2.02; Br4 2.73 0.83 1.93; O5 -2.18 0.13 1.20; Mo(s) 1.11 -0.29 -1.44; Mo(s) -1.45 0.18 -0.73; Mo(s) -0.62 -2.35 0.10; Mo(s) 0.37 2.29 0.16; Mo(s) 1.97 -2.79 -0.65; Mo(s) 2.86 1.64 -0.66; Mo(s) 3.67 -0.85 0.08; Mo(s) -3.85 0.59 0.12"}}, "notes": ["Past the top further bonds part, to give MoBr2* + Br* + O*, so the path doesn't end at the equation's products, and any backward rate follows only from detailed balance."], "run_times": ["a search for a fragment's poses with the learned potential PET-MAD (89 atoms): 869 s on 16 vCPUs (Intel Xeon).", "a search for a step's saddles with the learned potential PET-MAD (89 atoms): 2,579 s on 16 vCPUs (Intel Xeon).", "rev-vdW-DF2 search for a saddle and its ends in our DFT code, with the learned potential PET-MAD choosing the steps (89 atoms): 5,140 s on 16 vCPUs (Intel Xeon).", "rev-vdW-DF2 relaxation of a slab in our DFT code (84 atoms): 71 s on 16 vCPUs (Intel Xeon).", "rev-vdW-DF2 single point on a slab in our DFT code, with a search for lower electronic states, 3 runs (84 to 89 atoms): 55 to 929 s each on 16 vCPUs (AMD EPYC, Intel Xeon).", "r²SCAN+rVV10 single point on a slab in our DFT code, with a search for lower electronic states, 2 runs (84 to 89 atoms): 183 to 246 s each on 16 vCPUs (AMD EPYC).", "optB88-vdW single point on a slab in our DFT code, with a search for lower electronic states, 2 runs (84 to 89 atoms): 81 to 274 s each on 16 vCPUs (Intel Xeon).", "RPBE single point on a slab in our DFT code, with a search for lower electronic states, 2 runs (84 to 89 atoms): 67 to 168 s each on 16 vCPUs (AMD EPYC, Intel Xeon).", "searches for saddles and their ends with a learned potential, and not DFT (89 atoms): 40 s on one shared H100.", "rev-vdW-DF2 force constants of an adsorbate by finite differences in our DFT code (89 atoms): 824 s on 16 vCPUs (Intel Xeon)."]}